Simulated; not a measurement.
{"formula": "MgInBi", "space_group": "Pnma", "property": "relaxed structure and formation energy", "method": {"name": "r²SCAN+rVV10", "program": "dft"}, "notes": ["A learned potential took the relaxation's first steps, and DFT finished it. No distortion of lower symmetry was looked for, except any that an order of spins or orbitals brings, so the crystal may be unstable against one.", "The values with spin–orbit coupling rest on a further run, with no atom moved. All the others leave it out. In our tests on four compounds of Pb, formation energies lay 0.12 eV per atom below measured enthalpies on average without the coupling, and 0.03 below with it.", "The hull is built from a list of measured and predicted phases of these elements, in the same method. Most of those were relaxed by a learned potential and then loosely by DFT, which in a few left the potential's cell as it was.", "Without spin–orbit coupling, which lowers free atoms of Tl, Pb, Bi and Po, the cohesive energy is too high.", "The states at the Fermi level are averaged over about 0.1 eV.", "The formation energy is relative to hcp Mg, fcc In and rhombohedral Bi.", "Our list of phases has no other structure of this formula, so none was compared."], "values": {"formation_energy_eV_per_atom": -0.122, "energy_above_hull_meV_per_atom": 59, "cohesive_energy_eV_per_atom": 2.46, "band_gap_eV": 0.0, "states_at_fermi_level_per_eV_per_atom": 0.19, "unenhanced_sommerfeld_coefficient_mJ_per_K2_per_mol_of_atoms": 0.44, "density_g_per_cm3": 6.87, "volume_Å3_per_atom": 28.04, "magnetic_order": "none", "formation_energy_with_spin_orbit_eV_per_atom": -0.098, "band_gap_with_spin_orbit_eV": 0.0, "states_at_fermi_level_with_spin_orbit_per_eV_per_atom": 0.19, "dimensions_of_bonding": 3, "is_polar": false, "nearest_neighbours_Å": {"Mg–Bi": 2.98, "In–Bi": 3.14}, "neighbours": {"Mg": "4 Bi (1 at 2.98, 2 at 3.00 and 1 at 3.07 Å), 3 In (1 at 3.28 and 2 at 3.34 Å) and 2 Mg at 3.40 Å", "In": "5 Bi (1 at 3.14, 2 at 3.34 and 2 at 3.60 Å) and 3 Mg (1 at 3.28 and 2 at 3.34 Å)", "Bi": "4 Mg (1 at 2.98, 2 at 3.00 and 1 at 3.07 Å) and 5 In (1 at 3.14, 2 at 3.34 and 2 at 3.60 Å)"}, "lowest_mixture_of_other_formulas": [{"formula": "Mg3Bi2", "space_group": "P-3m1", "share_of_atoms": 0.556, "formation_energy_eV_per_atom": -0.31, "structure_is_from": "the Materials Project"}, {"formula": "InBi", "space_group": "F-43m", "share_of_atoms": 0.222, "formation_energy_eV_per_atom": -0.04, "structure_is_from": "the Materials Project"}, {"formula": "In", "share_of_atoms": 0.222}], "energy_above_that_mixture_meV_per_atom": 59}, "structure": {"cell": {"a": 8.158, "b": 4.921, "c": 8.38}, "sites": [["Mg", "4c", 0.1252, 0.25, 0.0688], ["In", "4c", 0.0084, 0.25, 0.6943], ["Bi", "4c", 0.2504, 0.25, 0.403]], "relaxed_in": "r²SCAN+rVV10", "before_relaxation": {"source": "a calculated one from the Alexandria database", "space_group": "Pnma", "cell": {"a": 8.04, "b": 5.062, "c": 8.612}, "sites": [["Mg", "4c", 0.1378, 0.25, 0.0671], ["In", "4c", 0.0091, 0.25, 0.6955], ["Bi", "4c", 0.2571, 0.25, 0.3992]]}}, "notes_on_the_results": {"notes": ["The InBi in the mixture lies 13 meV per atom below a measured form, which is in space group P4/nmm (COD 9008957).", "The relaxed crystal is itself among the listed phases, one from Alexandria.", "No moments survive from a start with parallel spins.", "Its electrons could fill whole bands, but these overlap the next by at least 1.20 eV."], "on_the_method": {"known_error": "On compounds with a large volume per atom in our tests, it missed measured formation enthalpies by 0.06 eV per atom and volumes by 1.7% on average. Its competing phases and elements may have used any of our builds. Put on one zero, their energies agreed within 0.13 meV per atom in nine of ten, but about one magnetic run in fifty ended in another state."}}, "run_times": {"relaxation_and_ground_state": ["The learned potential PET-MAD, first guess at the structure, which DFT may not use (12 atoms): 17 s on 4 vCPUs (AMD EPYC).", "r²SCAN+rVV10 single point, 2 runs (12 atoms): 13 s (90 k-points, light settings) and 18 s (24 k-points, spin-polarised) on 4 vCPUs (AMD EPYC).", "r²SCAN+rVV10 single point, 2 runs (12 atoms): 9 s (240 k-points) and 9 s (90 k-points, spin-polarised, light settings) on 16 vCPUs (AMD EPYC).", "r²SCAN+rVV10 relaxation (12 atoms, 128 k-points, 5 steps): 15 s on 16 vCPUs (AMD EPYC).", "r²SCAN+rVV10 single point with band energies (12 atoms, 128 k-points, bands at 137 k-points): 16 s on 16 vCPUs (AMD EPYC).", "r²SCAN+rVV10 single point with density of states (12 atoms, 54 k-points, 432-point k-mesh for the density of states): 12 s on 16 vCPUs (AMD EPYC).", "r²SCAN+rVV10+SOC single point with density of states (12 atoms, 54 k-points, 432-point k-mesh for the density of states): 31 s on 16 vCPUs (AMD EPYC).", "Together these used 28 vCPU-minutes."]}}